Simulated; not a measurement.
{"formula": "LiPbPuO5", "space_group": "C2/c", "property": "magnetic ground state among collinear orders", "method": {"name": "r²SCAN+U (U = 1 eV on Pu)", "program": "dft", "known_error": "Our tests don't give its error for the magnetic order of a compound of Np or Pu, and it can choose the wrong order, or give one to a crystal that really has none."}, "notes": ["The moments are spins alone, and a site's is that within a sphere whose radius is about 0.4 of its atom's shortest bond.", "A label such as O2 counts that element's sites, in the structure's order.", "The values with spin–orbit coupling rest on a further run, with no atom moved and the spins started along c. All the others leave it out. A small change in an actinide's spin doesn't show that the coupling matters little.", "The moments on plutonium are the spins alone, without the orbital moment, which opposes the spin and is usually as large or larger. The real moments on plutonium, and their order, may be quite different, or they may vanish.", "With spin–orbit coupling a gap in r²SCAN+U is usually too narrow, so it needn't be nearer the real one than the gap without."], "caution": "Some of these results are doubtful; see the notes after them.", "structure": {"cell": {"a": 7.094, "b": 9.471, "c": 8.018, "beta": 115.11}, "sites": [["Li", "4e", 0, 0.0534, 0.25], ["Pb", "4e", 0, 0.435, 0.25], ["Pu", "4c", 0.25, 0.25, 0], ["O", "4e", 0, 0.6784, 0.25], ["O", "8f", 0.0602, 0.1921, 0.0901], ["O", "8f", 0.2459, 0.4453, 0.0932]], "relaxed_in": "r²SCAN+U (U = 1 eV on Pu)", "starting_structure": "a calculated one from the Alexandria database"}, "values": {"magnetic_order": "antiferromagnetic", "kind_of_order_is_decided_in_this_method": true, "net_moment_μB_per_formula_unit": 0.0, "site_moments_μB": {"Pu": [1.1, -1.1], "O2": [0.06, -0.06], "O3": [0.08, -0.08]}, "with_spin_orbit": {"sizes_of_spin_moments_μB": {"Pu": 1.02}}, "without_it_on_the_same_k_points": {"sizes_of_spin_moments_μB": {"Pu": 1.1}}, "list_of_orders": [{"order": "spins opposed in all of the Pu–Pu pairs at 4.07 Å and all at 5.92 Å", "energy_meV_per_magnetic_atom": -3.2}, {"order": "the ground state's order (spins opposed in all of the Pu–Pu pairs at 4.07 Å and none at 5.92 Å)", "energy_meV_per_magnetic_atom": -3.0}, {"order": "spins opposed in all of the Pu–Pu pairs at 4.07 Å and half at 5.92 Å", "energy_meV_per_magnetic_atom": -3.0}, {"order": "spins opposed in half of the Pu–Pu pairs at 4.07 Å and all at 5.92 Å", "energy_meV_per_magnetic_atom": -1.7}, {"order": "parallel spins", "energy_meV_per_magnetic_atom": 0}]}, "ground_state": {"method": "r²SCAN+U", "program": "dft", "energy_above_hull_meV_per_atom": 119}, "notes_on_the_results": {"notes": ["By their coarse meshes of k-points, the list's energies can be several meV off.", "Spins are opposed in all of the Pu–Pu pairs at 4.07 Å. The spins form alternating (001) layers, 3.6 Å apart. The pairs that O bridges at over 140° are Pu–O–Pu at 4.07 Å (143°), all opposed.", "This is the lowest state found from nine collinear starts. The list's distances and energies, per Pu, are from rougher runs with fewer k-points, on the structure relaxed from parallel spins. With the full k-points, and relaxed only where that promised a gain, this state lies 3.0 meV per Pu below parallel spins. Relaxing this order promised next to no gain, so its structure is the one to which the parallel start relaxed. The order that is lowest in the list has no final run to set against this one, so the pattern of the opposed spins is in doubt. The list leaves out further states, from −1.5 up.", "The electrons with a U may settle in several states, and this is the lowest that a search found in this cell."]}}